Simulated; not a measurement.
{"formula": "BaGa2Te2Se2", "space_group": "Cccm", "property": "spin–orbit splittings at the band edges", "method": {"name": "r²SCAN with spin–orbit coupling", "program": "dft", "known_error": "In our tests on 11 semiconductors with no atom heavier than tellurium, r²SCAN's split-off energies were typically 5% under the measured ones (in Carrier and Wei, arXiv:cond-mat/0403409), while its gaps are usually too narrow, and its spin splittings have had only one test against measurement (Sakano et al., arXiv:1205.3005)."}, "notes": ["The bands, and so the gap, were made self-consistent with spin–orbit coupling, with no atom moved.", "The crystal has an inversion, which with time reversal keeps every level twofold, so no band's spins are split.", "Coordinates of k are in the reciprocal axes of the conventional cell.", "The remaining notes are on the crystal's structure and ground state.", "The gap in r²SCAN+rVV10 is typically 20 to 30% too narrow, by our tests.", "With spin–orbit coupling a gap in r²SCAN+rVV10 is usually too narrow, so it needn't be nearer the real one than the gap without."], "structure": {"cell": {"a": 6.545, "b": 11.786, "c": 11.665}, "sites": [["Ba", "4a", 0, 0, 0.25], ["Ga", "8l", 0.0122, 0.2593, 0], ["Te", "8k", 0.25, 0.25, 0.3297], ["Se", "8l", 0.2338, 0.0916, 0]], "relaxed_in": "r²SCAN+rVV10", "starting_structure": "a calculated one, made by putting other elements into a structure from the Materials Project or the Crystallography Open Database and relaxing it with the learned potential PET-OMat"}, "values": {"r²SCAN_gap_without_the_coupling_eV": 1.36, "r²SCAN_gap_with_the_coupling_eV": 1.24, "valence_top_at": "Γ", "conduction_bottom_at": "zone-boundary point k = (0, 1, 0)", "valence_spin_splitting_meV": 0, "valence_spin_splitting_coefficient_α_eV_Å": 0, "conduction_spin_splitting_meV": 0, "conduction_spin_splitting_coefficient_α_eV_Å": 0}, "ground_state": {"method": "r²SCAN+rVV10", "program": "dft", "energy_above_hull_meV_per_atom": 19, "magnetic_order": "none"}, "notes_on_the_results": {"notes": ["Without the coupling, neither edge is a threefold level that lies clear of the other bands, so no split-off energy is given."]}, "run_times": {"this_property": ["r²SCAN single point, 2 runs (14 atoms): 12 s (24 k-points) and 20 s (108 k-points) on 4 vCPUs (AMD EPYC).", "r²SCAN single point with band energies (14 atoms, 24 k-points, bands at 51 k-points): 10 s on 16 vCPUs (AMD EPYC).", "r²SCAN single point with band energies, 2 runs (14 atoms, 24 k-points): 16 s (bands at 12 k-points) and 19 s (bands at 15 k-points) on 4 vCPUs (AMD EPYC).", "r²SCAN+SOC single point with band energies (14 atoms, 24 k-points, with a search for the band edges over many further k-points): 22 s on 16 vCPUs (AMD EPYC).", "Together these used 13 vCPU-minutes."]}}